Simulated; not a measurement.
{"series": "RuO(Cp)* → RuO* + (Cp)* (Cp is cyclopentadienyl, C5H5), on the clean faces of conductors", "what_changes": "the face", "about": "These values are gathered from the members' own records, and the series may have further members that aren't given here. A pair of members is compared in the methods that have both. The methods disagree on it if two put it in opposite orders, each by more than any stated margin, and it's otherwise too close to tell if one is within that margin. Signs are counted likewise. A percentage is null where the mean size is within the margin. Agreement between methods doesn't show that they're right.", "quantities": [{"quantity": "the reaction's energy, in eV", "methods_and_checks": ["Plane-wave PAW DFT. rev-vdW-DF2 made the structures and vibrations, from starts that learned potentials proposed, and r²SCAN+rVV10, optB88-vdW and RPBE are single points on those structures. optB88-vdW is close kin to rev-vdW-DF2, so their agreement shows little, and RPBE has no dispersion, so it binds large fragments too weakly. A star marks what is adsorbed. Each fragment is alone in its cell on a clean face, where a film that grows is crowded and rough. Energies are electronic, with no zero-point energy unless they say so. Against 9 binding energies of H, O and small molecules on Ru, Rh and Ir, derived from measurements, the mean absolute error was 0.33 eV (29% of the mean size) in rev-vdW-DF2, 0.49 (43%) in r²SCAN+rVV10, 0.33 (29%) in optB88-vdW and 0.29 (25%) in RPBE. In rev-vdW-DF2, all of them were too strong. RPBE's error is mostly that of NH₃ and two alkanes, which it binds too weakly or not at all. In rev-vdW-DF2, 7 differences between them of over 0.2 eV (0.61 on average) were 25% off, and 100% had the right sign. So rev-vdW-DF2 missed our pass mark (0.2 eV and 25%, with differences under 50% off and 85% right in sign). Trends between faces are barely tested. No measured case had a halogen, a precursor or a large ligand, or was on Mo or a compound. In all 26 whole reactions that were checked against tabulated enthalpies (of metal halides, carbonyls and RuO₄), all four methods put the way from the gaseous precursor to the film too far uphill, by a mean 1.6 to 1.9 eV a molecule (47% to 57% of the mean size). Their spread doesn't show this error, and how it's shared among the steps is unknown."], "members": [{"member": "Ru(0001)", "rev-vdW-DF2": -0.2, "r²SCAN+rVV10": -0.1, "optB88-vdW": -0.1, "RPBE": 0.09}, {"member": "Ru(10-11)", "note": "RuO(Cp)* has a ring that lies on the slab, and holds its Ru by only one carbon, so it's well on the way to splitting.", "rev-vdW-DF2": -0.34, "r²SCAN+rVV10": -0.36, "optB88-vdW": -0.25, "RPBE": -0.31}, {"member": "Ru(10-15)", "note": "RuO(Cp)* has a ring that lies on the slab, and holds its Ru by only one carbon, so it's well on the way to splitting.", "rev-vdW-DF2": -0.44, "r²SCAN+rVV10": -0.45, "optB88-vdW": -0.38, "RPBE": -0.34}], "agreement": {"margin": 0.05, "all methods but RPBE": {"on_each_member's_sign": {"agree": 3, "disagree": 0}, "on_each_pair's_order": {"agree": 3, "disagree": 0}}, "all methods": {"on_each_member's_sign": {"agree": 2, "disagree": 1}, "on_each_pair's_order": {"agree": 2, "disagree": 0, "too_close_to_tell": 1}}, "r²SCAN+rVV10 against rev-vdW-DF2": {"on_each_member's_sign": {"agree": 3, "disagree": 0}, "on_each_pair's_order": {"agree": 3, "disagree": 0}, "mean_difference": 0.0233, "mean_absolute_difference_as_percent_of_the_mean_size": 13.3, "mean_absolute_difference_in_changes_between_members_as_percent_of_their_mean_size": 50.0}, "optB88-vdW against rev-vdW-DF2": {"on_each_member's_sign": {"agree": 3, "disagree": 0}, "on_each_pair's_order": {"agree": 3, "disagree": 0}, "mean_difference": 0.0833, "mean_absolute_difference_as_percent_of_the_mean_size": 25.5, "mean_absolute_difference_in_changes_between_members_as_percent_of_their_mean_size": 16.7}, "RPBE against rev-vdW-DF2": {"on_each_member's_sign": {"agree": 2, "disagree": 1}, "on_each_pair's_order": {"agree": 2, "disagree": 0, "too_close_to_tell": 1}, "mean_difference": 0.14, "mean_absolute_difference_as_percent_of_the_mean_size": 42.9, "mean_absolute_difference_in_changes_between_members_as_percent_of_their_mean_size": 108.3}}}, {"quantity": "the barrier, as the rise from the reactants to the highest of them, the top and the products, in eV", "methods_and_checks": ["Plane-wave PAW DFT. rev-vdW-DF2 made the structures and vibrations, from starts that learned potentials proposed, and r²SCAN+rVV10, optB88-vdW and RPBE are single points on those structures. optB88-vdW is close kin to rev-vdW-DF2, so their agreement shows little, and RPBE has no dispersion, so it binds large fragments too weakly. A star marks what is adsorbed. Each fragment is alone in its cell on a clean face, where a film that grows is crowded and rough. Energies are electronic, with no zero-point energy unless they say so. Against 15 barriers of small molecules on Ru, Rh, Ir and NiAl, derived from measurements (three are those of functionals that match molecular beams, one of them RPBE), the mean absolute error was 0.41 eV (46% of the mean size) in rev-vdW-DF2, 0.50 (55%) in r²SCAN+rVV10, 0.35 (39%) in optB88-vdW and 0.16 (18%) in RPBE. On average rev-vdW-DF2 put the 7 from the gas 0.56 eV (77%) too low, the 5 splittings on the surface 0.29 eV (31%) too low and the 3 recombinations 0.28 eV (22%) too high. In rev-vdW-DF2, 29 differences between them of over 0.2 eV (0.87 on average) were 58% off, and 86% had the right sign. So rev-vdW-DF2 missed our pass mark (0.2 eV and 25%, with differences under 50% off and 85% right in sign). RPBE met it. Trends between faces are barely tested. No measured case had a halogen, a precursor or a large ligand, or was on Mo or a silicide. In all 26 whole reactions that were checked against tabulated enthalpies (of metal halides, carbonyls and RuO₄), all four methods put the way from the gaseous precursor to the film too far uphill, by a mean 1.6 to 1.9 eV a molecule (47% to 57% of the mean size). Their spread doesn't show this error, and how it's shared among the steps is unknown."], "members": [{"member": "Ru(0001)", "note": "On the lowest proposed path DFT couldn't converge this step's saddle, so the barrier is only an estimate, which may be too high or too low.", "rev-vdW-DF2": 0.75, "r²SCAN+rVV10": 0.89, "optB88-vdW": 0.82, "RPBE": 1.37}, {"member": "Ru(10-11)", "note": "RuO(Cp)* has a ring that lies on the slab, and holds its Ru by only one carbon, so it's well on the way to splitting. ", "rev-vdW-DF2": 0.27, "r²SCAN+rVV10": 0.3, "optB88-vdW": 0.28, "RPBE": 0.33}, {"member": "Ru(10-15)", "note": "RuO(Cp)* has a ring that lies on the slab, and holds its Ru by only one carbon, so it's well on the way to splitting. ", "rev-vdW-DF2": 0.3, "r²SCAN+rVV10": 0.34, "optB88-vdW": 0.28, "RPBE": 0.4}], "agreement": {"margin": 0.05, "all methods but RPBE": {"on_each_member's_sign": {"agree": 3, "disagree": 0}, "on_each_pair's_order": {"agree": 2, "disagree": 0, "too_close_to_tell": 1}}, "all methods": {"on_each_member's_sign": {"agree": 3, "disagree": 0}, "on_each_pair's_order": {"agree": 2, "disagree": 0, "too_close_to_tell": 1}}, "r²SCAN+rVV10 against rev-vdW-DF2": {"on_each_member's_sign": {"agree": 3, "disagree": 0}, "on_each_pair's_order": {"agree": 2, "disagree": 0, "too_close_to_tell": 1}, "mean_difference": 0.07, "mean_absolute_difference_as_percent_of_the_mean_size": 15.9, "mean_absolute_difference_in_changes_between_members_as_percent_of_their_mean_size": 22.9}, "optB88-vdW against rev-vdW-DF2": {"on_each_member's_sign": {"agree": 3, "disagree": 0}, "on_each_pair's_order": {"agree": 2, "disagree": 0, "too_close_to_tell": 1}, "mean_difference": 0.02, "mean_absolute_difference_as_percent_of_the_mean_size": 7.6, "mean_absolute_difference_in_changes_between_members_as_percent_of_their_mean_size": 18.7}, "RPBE against rev-vdW-DF2": {"on_each_member's_sign": {"agree": 3, "disagree": 0}, "on_each_pair's_order": {"agree": 2, "disagree": 0, "too_close_to_tell": 1}, "mean_difference": 0.26, "mean_absolute_difference_as_percent_of_the_mean_size": 59.1, "mean_absolute_difference_in_changes_between_members_as_percent_of_their_mean_size": 116.7}}}]}